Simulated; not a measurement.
{"material": "Ta on N-terminated diamond(001)", "family": "contacts to diamond", "design": {"semiconductor": "diamond", "face": "(001)", "contact": "Ta", "termination": "N"}, "name": "Ta on N-terminated diamond(001)", "semiconductor": "diamond", "semiconductor_face": "(001)", "contact": "Ta", "contact_structure": "bcc", "contact_space_group": "Im-3m", "spin": "none, so any magnetic order is left out", "terminating_element": "N", "segregated_element": null, "method": "Periodic cells of alternating semiconductor and contact, each with two interfaces and its own orientation of the contact, which takes the strain. The learned potential PET-MAD chose each cell's endings and arrangement. Our DFT code then relaxed all but the semiconductor's middle in r²SCAN (PAW, 480 eV). A barrier joins r²SCAN's Fermi level to the bulk's HSE06 band edges through the electrostatic potential in that middle, with spin–orbit coupling in the valence edge. It and the interface energy are means of the cell's two interfaces. The interface energy is against the bulk semiconductor and the strained contact, whose strain energy is the learned potential's, at the chemical potentials given, which are in the middle of any range that is left free, and against the pure element for any added atoms. That with no reservoir has each cell at the potentials that favour it least, of those that the two crystals allow. A relaxation has settled once its forces are under 0.12 eV/Å and the next step promises under 0.03 eV, or once they are under 0.35 eV/Å and two steps have gained under 0.03 eV.", "check_against_measurements": {"summary": "This method failed its comparison with measurements on such contacts. Against published hole barriers of 38 contacts on bare or terminated diamond, it was 0.62 eV off (root mean square), and 0.31 eV too high on average. The difference between two contacts or terminations was 0.66 eV off, which ties with the 0.67 eV of predicting none. Compounds and interface energies are unchecked. That comparison came before terminated faces were made to keep their order, and a rerun of most of those cases was no better. The calculated gap is 5.30 eV, against a measured 5.47 (as quoted by Baumann and Nemanich, Journal of Applied Physics 83, 2072, 1998). So these values are this method's, and aren't known to be a real contact's.", "properties": {}}, "notes": ["every interface is clean and at 0 K; the search lets the outer 3 to 4 Å of each crystal mix, which for a reactive metal can take up most or all of the contact, as that may be only 11 Å thick", "the search is short and can miss the lowest arrangement, and the barriers have no image lowering or band bending", "the k-mesh is shifted to leave out the zone's centre, so states at a band's very edge aren't sampled; a negative barrier means that the Fermi level lies in the band, and its size is rough", "VASP supplied the band edges' small steps from the k-mesh to the true extrema, and the spin–orbit shift", "each face has one terminating atom for each of its outer atoms, and the search favoured arrangements that keep that layer on it under the contact"], "electron_barrier_eV": 3.62, "hole_barrier_eV": 1.68, "hse06_band_gap_eV": 5.3, "interface_energy_J_per_m2": 1.49, "interface_energy_with_no_reservoir_J_per_m2": 1.49, "values_are": "means over the cells", "cells_without_a_result": 0, "barrier_standard_error_eV": 0.12, "barrier_standard_error_is": "from the 0.17 eV by which such a contact's cells usually scatter", "chemical_potentials_against_the_elements_eV": {"C": 0.0, "Ta": 0.0}, "cells": [{"contact_face": "(110)", "contact_strains_percent": [-1.0, -6.7], "area_angstrom2": 57.1, "formula": "C180N18Ta48", "electron_barrier_eV": 3.59, "hole_barrier_eV": 1.71, "interface_energy_J_per_m2": 1.43, "rough_electron_barriers_at_the_semiconductors_upper_and_lower_faces_from_the_field_in_its_middle_eV": [3.78, 3.4], "k_mesh": [4, 4, 1], "largest_force_eV_per_angstrom": 0.304, "relaxation_settled": true, "thickest_mixed_layer_angstrom": 0.0, "contact_atoms": 48, "contact_atoms_over_3.6_angstrom_from_the_semiconductors": 32, "structure_from_the_learned_potential": {"lattice_angstrom": [[-7.553, 0.0, 0.0], [-2.518, -7.553, 0.0], [3.864, 0.598, 34.183]], "species": ["Ta", "Ta", "Ta", "Ta", "Ta", "Ta", "Ta", "Ta", "Ta", "Ta", "Ta", "Ta", "Ta", "Ta", "Ta", "Ta", "N", "N", "N", "N", "N", "N", "N", "N", "N", "C", "C", "C", "C", "C", "C", "C", "C", "C", "C", "C", "C", "C", "C", "C", "C", "C", "C", "C", "C", "C", "C", "C", "C", "C", "C", "C", "C", "C", "C", "C", "C", "C", "C", "C", "C", "C", "C", "C", "C", "C", "C", "C", "C", "C", "C", "C", "C", "C", "C", "C", "C", "C", "C", "C", "C", "C", "C", "C", "C", "C", "C", "C", "C", "C", "C", "C", "C", "C", "C", "C", "C", "C", "C", "C", "C", "C", "C", "C", "C", "C", "C", "C", "C", "C", "C", "C", "C", "C", "C", "C", "C", "C", "C", "C", "C", "C", "C", "C", "C", "C", "C", "C", "C", "C", "C", "C", "C", "C", "C", "C", "C", "C", "C", "C", "C", "C", "C", "C", "C", "C", "C", "C", "C", "C", "C", "C", "C", "C", "C", "C", "C", "C", "C", "C", "C", "C", "C", "C", "C", "C", "C", "C", "C", "C", "C", "C", "C", "C", "C", "C", "C", "C", "C", "C", "C", "C", "C", "C", "C", "C", "C", "C", "C", "C", "C", "C", "C", "C", "C", "C", "C", "C", "C", "C", "C", "C", "C", "C", "C", "N", "N", "N", "N", "N", "N", "N", "N", "N", "Ta", "Ta", "Ta", "Ta", "Ta", "Ta", "Ta", "Ta", "Ta", "Ta", "Ta", "Ta", "Ta", "Ta", "Ta", "Ta", "Ta", "Ta", "Ta", "Ta", "Ta", "Ta", "Ta", "Ta", "Ta", "Ta", "Ta", "Ta", "Ta", "Ta", "Ta", "Ta"], "cartesian_positions_angstrom": [[-6.48, -3.092, -13.048], [-9.029, -5.023, -13.018], [-3.982, -4.08, -13.008], [-6.512, -5.914, -13.014], [-1.453, -2.217, -13.001], [-6.485, -0.273, -12.991], [-4.026, -6.945, -12.925], [-3.926, -1.197, -12.898], [-5.262, -4.935, -10.656], [-5.232, -2.061, -10.622], [-7.729, -3.931, -10.609], [-2.73, -3.288, -10.576], [-7.768, -1.242, -10.558], [-2.733, -6.105, -10.543], [-7.687, -6.73, -10.543], [-2.747, -0.294, -10.097], [-3.703, -4.616, -9.384], [-3.771, -2.132, -9.198], [-6.297, -3.701, -8.912], [-6.306, -6.13, -8.885], [-6.32, -1.227, -8.883], [-8.873, -6.278, -8.856], [-1.339, -3.745, -8.83], [-3.806, -6.626, -8.774], [-1.328, -1.308, -8.743], [-3.777, -5.26, -8.115], [-6.235, -7.358, -8.065], [-6.286, -4.936, -8.039], [-6.312, -2.479, -8.042], [-8.835, -5.032, -8.024], [-8.822, -7.541, -8.022], [-1.285, -2.54, -7.974], [-3.778, -2.438, -7.935], [-1.237, -0.132, -7.889], [-7.528, -7.519, -7.179], [-5.026, -5.032, -7.163], [-2.524, -5.077, -7.147], [-5.049, -2.498, -7.143], [-7.558, -5.003, -7.136], [-2.532, -2.521, -7.101], [-7.556, -2.522, -7.102], [-5.035, -7.546, -7.07], [-7.527, -0.042, -7.068], [-7.54, -6.276, -6.25], [-5.029, -3.774, -6.254], [-2.549, -3.795, -6.246], [-5.028, -1.231, -6.243], [-7.548, -3.772, -6.23], [-2.51, -6.307, -6.222], [-2.538, -1.253, -6.198], [-5.022, -6.284, -6.222], [-7.539, -1.276, -6.196], [-6.285, -6.275, -5.342], [-1.267, -3.789, -5.351], [-6.29, -3.786, -5.338], [-8.802, -6.295, -5.344], [-3.779, -1.25, -5.336], [-3.783, -3.768, -5.344], [-6.288, -1.251, -5.329], [-3.772, -6.289, -5.329], [-1.261, -1.269, -5.324], [-1.266, -2.528, -4.45], [-6.285, -2.516, -4.454], [-6.293, -5.032, -4.44], [-3.784, -2.506, -4.448], [-3.781, 0.009, -4.454], [-8.808, -5.039, -4.451], [-6.288, 0.006, -4.443], [-3.777, -5.03, -4.45], [-3.778, -7.556, -4.449], [-2.518, -5.036, -3.561], [-2.518, -2.518, -3.561], [-7.553, -5.036, -3.561], [-7.553, -2.518, -3.561], [-7.553, 0.0, -3.561], [-5.036, -5.036, -3.561], [-5.036, -2.518, -3.561], [-5.036, 0.0, -3.561], [-2.518, 0.0, -3.561], [-2.518, -3.777, -2.67], [-2.518, -1.259, -2.67], [-7.553, -3.777, -2.67], [-7.553, -1.259, -2.67], [-2.518, -6.294, -2.67], [-5.036, -3.777, -2.67], [-5.036, -1.259, -2.67], [-7.553, -6.294, -2.67], [-5.036, -6.294, -2.67], [-8.812, -6.294, -1.78], [-1.259, -3.777, -1.78], [-6.294, -6.294, -1.78], [-6.294, -3.777, -1.78], [-6.294, -1.259, -1.78], [-3.777, -6.294, -1.78], [-3.777, -3.777, -1.78], [-3.777, -1.259, -1.78], [-1.259, -1.259, -1.78], [-8.812, -5.036, -0.89], [-1.259, -2.518, -0.89], [-6.294, -5.036, -0.89], [-6.294, -2.518, -0.89], [-6.294, 0.0, -0.89], [-3.777, -5.036, -0.89], [-3.777, -2.518, -0.89], [-3.777, 0.0, -0.89], [-1.259, 0.0, -0.89], [-7.553, -7.553, 0.0], [-7.553, -5.036, 0.0], [-5.036, -7.553, 0.0], [-5.036, -5.036, 0.0], [-5.036, -2.518, 0.0], [-2.518, -7.553, 0.0], [-2.518, -5.036, 0.0], [-2.518, -2.518, 0.0], [-7.553, -2.518, 0.0], [-7.553, -6.294, 0.89], [-7.553, -3.777, 0.89], [-5.036, -6.294, 0.89], [-5.036, -3.777, 0.89], [-5.036, -1.259, 0.89], [-2.518, -6.294, 0.89], [-2.518, -3.777, 0.89], [-2.518, -1.259, 0.89], [-7.553, -1.259, 0.89], [-3.777, -1.259, 1.78], [-6.294, -6.294, 1.78], [-1.259, -1.259, 1.78], [-3.777, -6.294, 1.78], [-3.777, -3.777, 1.78], [-6.294, -1.259, 1.78], [-8.812, -6.294, 1.78], [-8.812, -3.777, 1.78], [-6.294, -3.777, 1.78], [-6.294, -7.553, 2.67], [-6.294, -5.036, 2.67], [-3.777, -7.553, 2.67], [-3.777, -5.036, 2.67], [-3.777, -2.518, 2.67], [-8.812, -7.553, 2.67], [-8.812, -5.036, 2.67], [-1.259, -2.518, 2.67], [-6.294, -2.518, 2.67], [-2.518, -2.518, 3.561], [-2.518, 0.0, 3.561], [-7.553, -2.518, 3.561], [-2.518, -7.553, 3.561], [-2.518, -5.036, 3.561], [-5.036, -2.518, 3.561], [-7.553, -7.553, 3.561], [-7.553, -5.036, 3.561], [-5.036, -5.036, 3.561], [-2.526, -6.282, 4.444], [-5.048, -6.289, 4.447], [-5.037, -1.265, 4.44], [-2.528, -1.264, 4.444], [-7.557, -1.27, 4.45], [-7.557, -6.29, 4.442], [-5.034, -3.78, 4.456], [-2.524, -3.772, 4.456], [-7.556, -3.776, 4.46], [-3.786, -6.284, 5.323], [-1.264, -1.275, 5.329], [-3.788, -1.265, 5.333], [-6.29, -1.271, 5.33], [-8.817, -6.286, 5.327], [-6.304, -6.288, 5.332], [-3.785, -3.772, 5.35], [-8.816, -3.786, 5.353], [-6.291, -3.774, 5.355], [-3.772, -7.559, 6.174], [-3.789, -0.005, 6.183], [-6.307, -0.007, 6.183], [-1.26, -2.526, 6.249], [-3.794, -2.518, 6.249], [-3.792, -5.029, 6.243], [-8.815, -5.035, 6.25], [-6.292, -2.515, 6.255], [-6.297, -5.03, 6.243], [-2.499, -0.016, 7.016], [-7.587, -7.547, 7.05], [-7.555, -0.012, 7.071], [-7.549, -2.514, 7.137], [-2.537, -5.049, 7.129], [-2.555, -2.521, 7.143], [-5.063, -5.041, 7.153], [-5.021, -2.505, 7.168], [-7.53, -5.028, 7.148], [-5.047, -6.382, 7.929], [-2.525, -6.337, 7.973], [-2.542, -1.219, 7.968], [-7.556, -6.32, 7.974], [-7.564, -1.234, 7.982], [-5.029, -1.184, 7.996], [-2.536, -3.803, 8.044], [-7.535, -3.759, 8.066], [-5.041, -3.766, 8.102], [-6.289, -6.663, 8.776], [-3.806, -6.44, 8.821], [-3.762, -0.805, 8.834], [-1.296, -1.278, 8.86], [-6.289, -1.152, 8.863], [-8.807, -6.29, 8.886], [-1.278, -3.779, 8.891], [-3.792, -3.968, 8.978], [-6.284, -3.6, 9.044], [-3.867, -5.297, 9.611], [-1.342, -2.536, 9.693], [-1.314, -0.081, 9.695], [-6.255, -2.294, 9.728], [-8.777, -7.488, 9.743], [-8.815, -5.034, 9.759], [-6.237, -6.202, 10.11], [-3.639, -1.076, 10.206], [-3.888, -3.406, 10.336], [-5.308, -4.669, 11.112], [-7.594, -3.33, 11.262], [-7.598, -0.448, 11.395], [-2.706, -5.18, 11.414], [-5.092, -1.718, 11.43], [-7.768, -6.274, 11.448], [-5.18, -7.364, 11.487], [-2.53, -2.465, 11.5], [-6.411, -5.375, 13.813], [-6.421, -2.54, 13.811], [-8.904, -4.357, 13.819], [-8.932, -7.226, 13.868], [-3.915, -3.501, 13.868], [-3.893, -6.285, 13.87], [-3.906, -0.665, 13.899], [-1.344, -1.526, 13.905], [-5.15, -7.249, 16.314], [-5.151, -1.596, 16.304], [-5.158, -4.426, 16.284], [-7.657, -0.62, 16.311], [-7.664, -3.461, 16.28], [-7.668, -6.301, 16.3], [-2.627, -2.522, 16.294], [-2.632, -5.342, 16.29], [-3.893, -0.641, 18.768], [-6.412, -2.541, 18.75], [-6.417, -5.377, 18.757], [-1.36, -1.561, 18.75], [-8.922, -4.408, 18.738], [-8.928, -7.252, 18.781], [-3.891, -3.467, 18.734], [-3.888, -6.288, 18.76]]}, "structure_relaxed_in_r2scan": {"lattice_angstrom": [[-7.553, 0.0, 0.0], [-2.518, -7.553, 0.0], [3.866, 0.604, 34.163]], "species": ["Ta", "Ta", "Ta", "Ta", "Ta", "Ta", "Ta", "Ta", "Ta", "Ta", "Ta", "Ta", "Ta", "Ta", "Ta", "Ta", "N", "N", "N", "N", "N", "N", "N", "N", "N", "C", "C", "C", "C", "C", "C", "C", "C", "C", "C", "C", "C", "C", "C", "C", "C", "C", "C", "C", "C", "C", "C", "C", "C", "C", "C", "C", "C", "C", "C", "C", "C", "C", "C", "C", "C", "C", "C", "C", "C", "C", "C", "C", "C", "C", "C", "C", "C", "C", "C", "C", "C", "C", "C", "C", "C", "C", "C", "C", "C", "C", "C", "C", "C", "C", "C", "C", "C", "C", "C", "C", "C", "C", "C", "C", "C", "C", "C", "C", "C", "C", "C", "C", "C", "C", "C", "C", "C", "C", "C", "C", "C", "C", "C", "C", "C", "C", "C", "C", "C", "C", "C", "C", "C", "C", "C", "C", "C", "C", "C", "C", "C", "C", "C", "C", "C", "C", "C", "C", "C", "C", "C", "C", "C", "C", "C", "C", "C", "C", "C", "C", "C", "C", "C", "C", "C", "C", "C", "C", "C", "C", "C", "C", "C", "C", "C", "C", "C", "C", "C", "C", "C", "C", "C", "C", "C", "C", "C", "C", "C", "C", "C", "C", "C", "C", "C", "C", "C", "C", "C", "C", "C", "C", "C", "C", "C", "C", "C", "C", "C", "N", "N", "N", "N", "N", "N", "N", "N", "N", "Ta", "Ta", "Ta", "Ta", "Ta", "Ta", "Ta", "Ta", "Ta", "Ta", "Ta", "Ta", "Ta", "Ta", "Ta", "Ta", "Ta", "Ta", "Ta", "Ta", "Ta", "Ta", "Ta", "Ta", "Ta", "Ta", "Ta", "Ta", "Ta", "Ta", "Ta", "Ta"], "cartesian_positions_angstrom": [[-6.518, -3.05, -13.075], [-9.046, -4.988, -13.028], [-4.004, -4.05, -13.037], [-6.552, -5.883, -13.046], [-1.488, -2.173, -12.983], [-6.511, -0.229, -13.003], [-4.049, -6.901, -12.96], [-3.981, -1.184, -12.973], [-5.294, -4.907, -10.662], [-5.225, -2.018, -10.637], [-7.739, -3.919, -10.631], [-2.753, -3.29, -10.561], [-7.761, -1.247, -10.564], [-2.755, -6.121, -10.554], [-7.674, -6.727, -10.548], [-2.744, -0.276, -10.027], [-3.719, -4.624, -9.393], [-3.768, -2.084, -9.207], [-6.276, -3.706, -8.915], [-6.301, -6.143, -8.878], [-6.306, -1.227, -8.889], [-8.874, -6.272, -8.863], [-1.354, -3.745, -8.843], [-3.822, -6.617, -8.759], [-1.328, -1.304, -8.735], [-3.791, -5.273, -8.117], [-6.217, -7.356, -8.047], [-6.293, -4.944, -8.04], [-6.294, -2.483, -8.039], [-8.84, -5.028, -8.022], [-8.81, -7.541, -8.019], [-1.292, -2.541, -7.972], [-3.768, -2.421, -7.952], [-1.225, -0.124, -7.876], [-7.513, -7.522, -7.18], [-5.029, -5.026, -7.166], [-2.534, -5.084, -7.153], [-5.029, -2.501, -7.147], [-7.559, -5.002, -7.14], [-2.537, -2.532, -7.1], [-7.552, -2.514, -7.121], [-5.029, -7.537, -7.059], [-7.517, -0.042, -7.071], [-7.552, -6.275, -6.252], [-5.027, -3.774, -6.257], [-2.542, -3.804, -6.241], [-5.021, -1.234, -6.25], [-7.554, -3.764, -6.241], [-2.51, -6.313, -6.222], [-2.543, -1.254, -6.199], [-5.029, -6.272, -6.215], [-7.533, -1.275, -6.201], [-6.298, -6.286, -5.345], [-1.261, -3.78, -5.347], [-6.292, -3.784, -5.352], [-8.808, -6.294, -5.339], [-3.784, -1.262, -5.328], [-3.782, -3.786, -5.35], [-6.279, -1.268, -5.337], [-3.772, -6.288, -5.333], [-1.261, -1.256, -5.329], [-1.265, -2.516, -4.452], [-6.285, -2.525, -4.452], [-6.294, -5.035, -4.453], [-3.782, -2.526, -4.45], [-3.781, 0.004, -4.45], [-8.81, -5.035, -4.454], [-6.289, -0.006, -4.452], [-3.776, -5.037, -4.448], [-3.777, -7.548, -4.445], [-2.518, -5.036, -3.561], [-2.518, -2.518, -3.561], [-7.553, -5.036, -3.561], [-7.553, -2.518, -3.561], [-7.553, 0.0, -3.561], [-5.036, -5.036, -3.561], [-5.036, -2.518, -3.561], [-5.036, 0.0, -3.561], [-2.518, 0.0, -3.561], [-2.518, -3.777, -2.67], [-2.518, -1.259, -2.67], [-7.553, -3.777, -2.67], [-7.553, -1.259, -2.67], [-2.518, -6.294, -2.67], [-5.036, -3.777, -2.67], [-5.036, -1.259, -2.67], [-7.553, -6.294, -2.67], [-5.036, -6.294, -2.67], [-8.812, -6.294, -1.78], [-1.259, -3.777, -1.78], [-6.294, -6.294, -1.78], [-6.294, -3.777, -1.78], [-6.294, -1.259, -1.78], [-3.777, -6.294, -1.78], [-3.777, -3.777, -1.78], [-3.777, -1.259, -1.78], [-1.259, -1.259, -1.78], [-8.812, -5.036, -0.89], [-1.259, -2.518, -0.89], [-6.294, -5.036, -0.89], [-6.294, -2.518, -0.89], [-6.294, 0.0, -0.89], [-3.777, -5.036, -0.89], [-3.777, -2.518, -0.89], [-3.777, 0.0, -0.89], [-1.259, 0.0, -0.89], [-7.553, -7.553, 0.0], [-7.553, -5.036, 0.0], [-5.036, -7.553, 0.0], [-5.036, -5.036, 0.0], [-5.036, -2.518, 0.0], [-2.518, -7.553, 0.0], [-2.518, -5.036, 0.0], [-2.518, -2.518, 0.0], [-7.553, -2.518, 0.0], [-7.553, -6.294, 0.89], [-7.553, -3.777, 0.89], [-5.036, -6.294, 0.89], [-5.036, -3.777, 0.89], [-5.036, -1.259, 0.89], [-2.518, -6.294, 0.89], [-2.518, -3.777, 0.89], [-2.518, -1.259, 0.89], [-7.553, -1.259, 0.89], [-3.777, -1.259, 1.78], [-6.294, -6.294, 1.78], [-1.259, -1.259, 1.78], [-3.777, -6.294, 1.78], [-3.777, -3.777, 1.78], [-6.294, -1.259, 1.78], [-8.812, -6.294, 1.78], [-8.812, -3.777, 1.78], [-6.294, -3.777, 1.78], [-6.294, -7.553, 2.67], [-6.294, -5.036, 2.67], [-3.777, -7.553, 2.67], [-3.777, -5.036, 2.67], [-3.777, -2.518, 2.67], [-8.812, -7.553, 2.67], [-8.812, -5.036, 2.67], [-1.259, -2.518, 2.67], [-6.294, -2.518, 2.67], [-2.518, -2.518, 3.561], [-2.518, 0.0, 3.561], [-7.553, -2.518, 3.561], [-2.518, -7.553, 3.561], [-2.518, -5.036, 3.561], [-5.036, -2.518, 3.561], [-7.553, -7.553, 3.561], [-7.553, -5.036, 3.561], [-5.036, -5.036, 3.561], [-2.514, -6.284, 4.447], [-5.037, -6.289, 4.446], [-5.042, -1.268, 4.444], [-2.52, -1.266, 4.446], [-7.555, -1.271, 4.446], [-7.553, -6.288, 4.448], [-5.041, -3.776, 4.457], [-2.528, -3.776, 4.463], [-7.558, -3.774, 4.46], [-3.776, -6.287, 5.328], [-1.259, -1.268, 5.332], [-3.786, -1.271, 5.329], [-6.296, -1.265, 5.335], [-8.81, -6.289, 5.34], [-6.295, -6.283, 5.334], [-3.79, -3.775, 5.357], [-8.818, -3.768, 5.358], [-6.295, -3.775, 5.355], [-3.77, -7.556, 6.187], [-3.777, -0.005, 6.184], [-6.298, -0.006, 6.201], [-1.271, -2.515, 6.259], [-3.79, -2.52, 6.254], [-3.793, -5.033, 6.245], [-8.81, -5.025, 6.248], [-6.286, -2.518, 6.253], [-6.297, -5.027, 6.253], [-2.497, -0.017, 7.036], [-7.572, -7.549, 7.061], [-7.552, -0.002, 7.082], [-7.546, -2.512, 7.141], [-2.532, -5.043, 7.124], [-2.557, -2.524, 7.161], [-5.059, -5.043, 7.163], [-5.02, -2.506, 7.178], [-7.532, -5.023, 7.162], [-5.044, -6.38, 7.952], [-2.518, -6.323, 7.979], [-2.526, -1.221, 7.99], [-7.553, -6.317, 7.981], [-7.553, -1.233, 7.995], [-5.022, -1.188, 8.016], [-2.534, -3.81, 8.059], [-7.526, -3.748, 8.077], [-5.04, -3.766, 8.112], [-6.291, -6.675, 8.794], [-3.798, -6.443, 8.828], [-3.753, -0.799, 8.843], [-1.278, -1.282, 8.878], [-6.283, -1.147, 8.884], [-8.81, -6.285, 8.881], [-1.27, -3.789, 8.902], [-3.785, -3.982, 8.999], [-6.274, -3.613, 9.046], [-3.873, -5.305, 9.625], [-1.327, -2.543, 9.719], [-1.304, -0.073, 9.718], [-6.242, -2.298, 9.743], [-8.763, -7.473, 9.751], [-8.81, -5.047, 9.768], [-6.259, -6.197, 10.126], [-3.659, -1.064, 10.226], [-3.859, -3.424, 10.379], [-5.349, -4.656, 11.065], [-7.578, -3.245, 11.296], [-7.583, -0.434, 11.405], [-2.731, -5.18, 11.441], [-5.082, -1.698, 11.458], [-7.805, -6.232, 11.453], [-5.185, -7.34, 11.513], [-2.525, -2.45, 11.549], [-6.447, -5.314, 13.83], [-6.452, -2.489, 13.833], [-8.936, -4.315, 13.829], [-8.959, -7.182, 13.902], [-3.931, -3.431, 13.921], [-3.923, -6.236, 13.862], [-3.917, -0.598, 13.914], [-1.365, -1.474, 13.953], [-5.186, -7.184, 16.313], [-5.176, -1.528, 16.292], [-5.189, -4.361, 16.277], [-7.698, -0.567, 16.329], [-7.697, -3.418, 16.313], [-7.707, -6.245, 16.285], [-2.656, -2.461, 16.315], [-2.68, -5.278, 16.297], [-3.933, -0.592, 18.742], [-6.437, -2.477, 18.756], [-6.438, -5.331, 18.726], [-1.396, -1.536, 18.708], [-8.949, -4.367, 18.73], [-8.958, -7.203, 18.751], [-3.928, -3.414, 18.696], [-3.921, -6.25, 18.747]]}}, {"contact_face": "(110)", "contact_strains_percent": [5.6, -6.7], "area_angstrom2": 38.0, "formula": "C120N12Ta30", "electron_barrier_eV": 3.65, "hole_barrier_eV": 1.65, "interface_energy_J_per_m2": 1.54, "k_mesh": [6, 4, 1], "largest_force_eV_per_angstrom": 0.252, "relaxation_settled": true, "thickest_mixed_layer_angstrom": 0.0, "contact_atoms": 30, "contact_atoms_over_3.6_angstrom_from_the_semiconductors": 20, "structure_from_the_learned_potential": {"lattice_angstrom": [[2.518, 5.035, 0.0], [-5.035, 5.035, 0.0], [0.704, -2.126, 33.795]], "species": ["Ta", "Ta", "Ta", "Ta", "Ta", "Ta", "Ta", "Ta", "Ta", "Ta", "N", "N", "N", "N", "N", "N", "C", "C", "C", "C", "C", "C", "C", "C", "C", "C", "C", "C", "C", "C", "C", "C", "C", "C", "C", "C", "C", "C", "C", "C", "C", "C", "C", "C", "C", "C", "C", "C", "C", "C", "C", "C", "C", "C", "C", "C", "C", "C", "C", "C", "C", "C", "C", "C", "C", "C", "C", "C", "C", "C", "C", "C", "C", "C", "C", "C", "C", "C", "C", "C", "C", "C", "C", "C", "C", "C", "C", "C", "C", "C", "C", "C", "C", "C", "C", "C", "C", "C", "C", "C", "C", "C", "C", "C", "C", "C", "C", "C", "C", "C", "C", "C", "C", "C", "C", "C", "C", "C", "C", "C", "C", "C", "C", "C", "C", "C", "C", "C", "C", "C", "C", "C", "C", "C", "C", "C", "N", "N", "N", "N", "N", "N", "Ta", "Ta", "Ta", "Ta", "Ta", "Ta", "Ta", "Ta", "Ta", "Ta", "Ta", "Ta", "Ta", "Ta", "Ta", "Ta", "Ta", "Ta", "Ta", "Ta"], "cartesian_positions_angstrom": [[-3.496, 5.679, -12.958], [-1.002, 7.718, -12.917], [-0.997, 4.736, -12.899], [1.482, 3.67, -12.848], [-0.938, 1.73, -12.814], [-2.281, 9.656, -10.62], [-2.28, 3.732, -10.544], [-2.373, 6.584, -10.54], [0.236, 5.943, -10.525], [0.277, 2.785, -10.025], [1.189, 4.521, -9.336], [-1.233, 8.755, -8.88], [-3.751, 6.146, -8.864], [-1.19, 6.272, -8.83], [-1.213, 1.542, -8.787], [-1.193, 3.81, -8.738], [1.276, 5.23, -8.089], [-3.827, 7.37, -8.041], [-3.761, 4.951, -8.02], [-1.244, 7.537, -8.016], [-1.228, 5.059, -7.97], [-1.281, 2.618, -7.892], [-2.543, 7.536, -7.173], [-5.035, 5.027, -7.151], [0.025, 5.075, -7.111], [-2.512, 5.024, -7.1], [0.007, 2.501, -7.071], [-2.54, 2.546, -7.059], [-2.536, 8.803, -6.268], [-2.524, 6.291, -6.236], [0.036, 3.78, -6.226], [0.005, 6.308, -6.207], [-2.529, 3.789, -6.195], [-0.011, 1.245, -6.212], [1.267, 3.777, -5.342], [-1.262, 6.295, -5.34], [-3.79, 3.783, -5.336], [-1.25, 3.778, -5.331], [-3.78, 6.291, -5.338], [1.258, 6.288, -5.325], [-1.251, 2.514, -4.443], [-1.259, 5.037, -4.448], [-1.263, 7.555, -4.452], [-3.778, 7.552, -4.45], [1.265, 5.036, -4.444], [-3.784, 5.036, -4.448], [0.0, 0.0, -3.561], [0.0, 2.518, -3.561], [0.0, 5.036, -3.561], [0.0, 7.553, -3.561], [-2.518, 5.036, -3.561], [-2.518, 7.553, -3.561], [0.0, 1.259, -2.67], [0.0, 3.777, -2.67], [0.0, 6.294, -2.67], [-2.518, 3.777, -2.67], [-2.518, 6.294, -2.67], [-2.518, 8.812, -2.67], [-1.259, 8.812, -1.78], [-3.777, 6.294, -1.78], [1.259, 3.777, -1.78], [-1.259, 1.259, -1.78], [-1.259, 3.777, -1.78], [-1.259, 6.294, -1.78], [-3.777, 5.036, -0.89], [-3.777, 7.553, -0.89], [1.259, 5.036, -0.89], [-1.259, 2.518, -0.89], [-1.259, 5.036, -0.89], [-1.259, 7.553, -0.89], [0.0, 7.553, 0.0], [-2.518, 5.036, 0.0], [-2.518, 7.553, 0.0], [0.0, 0.0, 0.0], [0.0, 2.518, 0.0], [0.0, 5.036, 0.0], [-2.518, 3.777, 0.89], [-2.518, 6.294, 0.89], [-2.518, 8.812, 0.89], [0.0, 1.259, 0.89], [0.0, 3.777, 0.89], [0.0, 6.294, 0.89], [-1.259, 1.259, 1.78], [-1.259, 3.777, 1.78], [-1.259, 6.294, 1.78], [-1.259, 8.812, 1.78], [-3.777, 6.294, 1.78], [1.259, 3.777, 1.78], [-1.259, 2.518, 2.67], [-1.259, 5.036, 2.67], [-1.259, 7.553, 2.67], [-3.777, 5.036, 2.67], [-3.777, 7.553, 2.67], [1.259, 5.036, 2.67], [0.0, 0.0, 3.561], [0.0, 2.518, 3.561], [0.0, 5.036, 3.561], [-2.518, 2.518, 3.561], [-2.518, 5.036, 3.561], [-2.518, 7.553, 3.561], [-2.51, 6.294, 4.448], [-0.004, 1.262, 4.45], [-2.51, 8.813, 4.455], [0.002, 6.296, 4.445], [-0.002, 3.771, 4.455], [-2.524, 3.777, 4.444], [-1.254, 6.306, 5.332], [-3.77, 6.294, 5.334], [-1.263, 1.252, 5.341], [-3.772, 3.776, 5.352], [-1.272, 3.78, 5.334], [1.267, 3.771, 5.34], [-1.262, 5.049, 6.208], [-1.266, 7.549, 6.241], [-3.776, 5.042, 6.23], [-1.275, 2.514, 6.218], [-3.765, 7.548, 6.23], [1.265, 5.03, 6.229], [0.005, 2.506, 7.084], [-0.007, 5.022, 7.099], [-2.51, 5.05, 7.101], [-0.036, 7.543, 7.127], [-5.028, 5.043, 7.129], [-2.501, 7.56, 7.159], [0.018, 3.747, 7.953], [-2.522, 3.797, 7.967], [-0.019, 1.274, 7.992], [-0.032, 6.252, 8.015], [-2.524, 6.302, 8.046], [-2.499, 8.832, 8.063], [-1.236, 3.679, 8.788], [1.222, 6.269, 8.869], [1.241, 3.795, 8.908], [-3.802, 6.379, 8.91], [-3.73, 3.958, 8.932], [-1.287, 6.101, 8.988], [-1.328, 2.486, 9.629], [-1.303, 4.752, 9.684], [1.181, 5.056, 9.723], [-3.808, 5.187, 9.757], [1.226, 2.576, 9.773], [-1.193, 6.809, 10.234], [-2.801, 3.51, 10.918], [-2.67, 9.774, 11.43], [-0.238, 5.387, 11.419], [-0.24, 2.565, 11.437], [-2.763, 6.696, 11.518], [-1.569, 4.546, 13.714], [-1.472, 7.638, 13.745], [1.012, 3.592, 13.814], [-1.511, 1.54, 13.796], [-4.049, 5.625, 13.855], [-0.263, 2.578, 16.16], [2.251, 4.597, 16.187], [-2.776, 6.615, 16.166], [-2.786, 3.572, 16.111], [-0.275, 5.576, 16.126], [-1.531, 1.566, 18.534], [0.998, 3.603, 18.567], [-4.044, 5.606, 18.585], [-1.536, 7.599, 18.528], [-1.528, 4.581, 18.507]]}, "structure_relaxed_in_r2scan": {"lattice_angstrom": [[2.518, 5.035, 0.0], [-5.035, 5.035, 0.0], [0.734, -2.073, 33.829]], "species": ["Ta", "Ta", "Ta", "Ta", "Ta", "Ta", "Ta", "Ta", "Ta", "Ta", "N", "N", "N", "N", "N", "N", "C", "C", "C", "C", "C", "C", "C", "C", "C", "C", "C", "C", "C", "C", "C", "C", "C", "C", "C", "C", "C", "C", "C", "C", "C", "C", "C", "C", "C", "C", "C", "C", "C", "C", "C", "C", "C", "C", "C", "C", "C", "C", "C", "C", "C", "C", "C", "C", "C", "C", "C", "C", "C", "C", "C", "C", "C", "C", "C", "C", "C", "C", "C", "C", "C", "C", "C", "C", "C", "C", "C", "C", "C", "C", "C", "C", "C", "C", "C", "C", "C", "C", "C", "C", "C", "C", "C", "C", "C", "C", "C", "C", "C", "C", "C", "C", "C", "C", "C", "C", "C", "C", "C", "C", "C", "C", "C", "C", "C", "C", "C", "C", "C", "C", "C", "C", "C", "C", "C", "C", "N", "N", "N", "N", "N", "N", "Ta", "Ta", "Ta", "Ta", "Ta", "Ta", "Ta", "Ta", "Ta", "Ta", "Ta", "Ta", "Ta", "Ta", "Ta", "Ta", "Ta", "Ta", "Ta", "Ta"], "cartesian_positions_angstrom": [[-3.524, 5.617, -13.015], [-1.012, 7.678, -12.953], [-1.021, 4.747, -12.918], [1.465, 3.642, -12.892], [-0.957, 1.708, -12.874], [-2.284, 9.552, -10.66], [-2.289, 3.688, -10.563], [-2.396, 6.553, -10.584], [0.251, 5.935, -10.562], [0.287, 2.772, -9.989], [1.186, 4.52, -9.361], [-1.242, 8.762, -8.885], [-3.743, 6.154, -8.87], [-1.192, 6.265, -8.86], [-1.198, 1.539, -8.796], [-1.177, 3.804, -8.749], [1.291, 5.234, -8.114], [-3.83, 7.368, -8.03], [-3.758, 4.959, -8.029], [-1.254, 7.532, -8.027], [-1.22, 5.056, -7.988], [-1.282, 2.614, -7.898], [-2.547, 7.53, -7.176], [-5.032, 5.029, -7.162], [0.038, 5.079, -7.141], [-2.505, 5.024, -7.118], [0.006, 2.498, -7.074], [-2.542, 2.546, -7.079], [-2.535, 8.804, -6.274], [-2.523, 6.285, -6.242], [0.043, 3.788, -6.239], [0.001, 6.306, -6.22], [-2.528, 3.787, -6.21], [-0.01, 1.246, -6.213], [1.271, 3.781, -5.345], [-1.263, 6.29, -5.342], [-3.788, 3.779, -5.344], [-1.248, 3.783, -5.347], [-3.778, 6.288, -5.34], [1.254, 6.292, -5.329], [-1.252, 2.522, -4.45], [-1.258, 5.034, -4.45], [-1.264, 7.55, -4.454], [-3.775, 7.552, -4.454], [1.261, 5.037, -4.448], [-3.782, 5.033, -4.451], [0.0, 0.0, -3.561], [0.0, 2.518, -3.561], [0.0, 5.036, -3.561], [0.0, 7.553, -3.561], [-2.518, 5.036, -3.561], [-2.518, 7.553, -3.561], [0.0, 1.259, -2.67], [0.0, 3.777, -2.67], [0.0, 6.294, -2.67], [-2.518, 3.777, -2.67], [-2.518, 6.294, -2.67], [-2.518, 8.812, -2.67], [-1.259, 8.812, -1.78], [-3.777, 6.294, -1.78], [1.259, 3.777, -1.78], [-1.259, 1.259, -1.78], [-1.259, 3.777, -1.78], [-1.259, 6.294, -1.78], [-3.777, 5.036, -0.89], [-3.777, 7.553, -0.89], [1.259, 5.036, -0.89], [-1.259, 2.518, -0.89], [-1.259, 5.036, -0.89], [-1.259, 7.553, -0.89], [0.0, 7.553, 0.0], [-2.518, 5.036, 0.0], [-2.518, 7.553, 0.0], [0.0, 0.0, 0.0], [0.0, 2.518, 0.0], [0.0, 5.036, 0.0], [-2.518, 3.777, 0.89], [-2.518, 6.294, 0.89], [-2.518, 8.812, 0.89], [0.0, 1.259, 0.89], [0.0, 3.777, 0.89], [0.0, 6.294, 0.89], [-1.259, 1.259, 1.78], [-1.259, 3.777, 1.78], [-1.259, 6.294, 1.78], [-1.259, 8.812, 1.78], [-3.777, 6.294, 1.78], [1.259, 3.777, 1.78], [-1.259, 2.518, 2.67], [-1.259, 5.036, 2.67], [-1.259, 7.553, 2.67], [-3.777, 5.036, 2.67], [-3.777, 7.553, 2.67], [1.259, 5.036, 2.67], [0.0, 0.0, 3.561], [0.0, 2.518, 3.561], [0.0, 5.036, 3.561], [-2.518, 2.518, 3.561], [-2.518, 5.036, 3.561], [-2.518, 7.553, 3.561], [-2.522, 6.293, 4.448], [-0.006, 1.262, 4.451], [-2.516, 8.812, 4.452], [-0.007, 6.296, 4.449], [-0.006, 3.774, 4.454], [-2.526, 3.776, 4.451], [-1.266, 6.302, 5.338], [-3.776, 6.3, 5.339], [-1.267, 1.254, 5.34], [-3.781, 3.776, 5.349], [-1.272, 3.779, 5.341], [1.262, 3.775, 5.34], [-1.258, 5.046, 6.218], [-1.267, 7.551, 6.244], [-3.774, 5.045, 6.228], [-1.275, 2.511, 6.227], [-3.766, 7.552, 6.238], [1.26, 5.032, 6.231], [0.003, 2.507, 7.095], [-0.004, 5.019, 7.11], [-2.51, 5.051, 7.105], [-0.037, 7.54, 7.135], [-5.031, 5.043, 7.127], [-2.501, 7.564, 7.166], [0.028, 3.745, 7.968], [-2.521, 3.798, 7.965], [-0.009, 1.27, 8.002], [-0.034, 6.246, 8.031], [-2.52, 6.303, 8.054], [-2.484, 8.839, 8.067], [-1.232, 3.674, 8.787], [1.226, 6.27, 8.875], [1.257, 3.794, 8.916], [-3.796, 6.368, 8.918], [-3.719, 3.96, 8.922], [-1.287, 6.09, 9.003], [-1.337, 2.485, 9.638], [-1.315, 4.749, 9.685], [1.195, 5.062, 9.746], [-3.807, 5.174, 9.762], [1.246, 2.566, 9.774], [-1.182, 6.804, 10.251], [-2.801, 3.514, 10.882], [-2.64, 9.795, 11.467], [-0.246, 5.388, 11.451], [-0.225, 2.596, 11.451], [-2.752, 6.788, 11.546], [-1.553, 4.57, 13.763], [-1.462, 7.665, 13.779], [1.018, 3.635, 13.839], [-1.491, 1.534, 13.807], [-4.024, 5.691, 13.898], [-0.256, 2.606, 16.182], [2.259, 4.629, 16.225], [-2.751, 6.638, 16.198], [-2.775, 3.602, 16.106], [-0.261, 5.619, 16.117], [-1.522, 1.598, 18.535], [1.0, 3.619, 18.601], [-4.04, 5.634, 18.61], [-1.546, 7.632, 18.517], [-1.519, 4.608, 18.49]]}}], "run_times": ["structure search with the learned potential PET-MAD, 6 runs (162 to 255 atoms): 929 to 2,133 s each on 16 vCPUs (AMD EPYC).", "r²SCAN relaxation in our DFT code, 2 runs (162 to 246 atoms): 281 to 542 s each on 16 vCPUs (AMD EPYC).", "r²SCAN single point in our DFT code, 2 runs (162 to 246 atoms): 722 to 776 s each on 16 vCPUs (AMD EPYC, Intel Xeon)."]}